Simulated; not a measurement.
{"formula": "Ta3VIr4", "space_group": "P2/m", "property": "orbital make-up of the electronic states", "method": {"name": "r²SCAN, with Löwdin's projections of the states", "program": "our DFT code", "known_error": "In our tests on 61 crystals, our DFT code and VASP agreed within 0.05 eV on a centre and 1 point on a share nine times in ten, but another choice of orbitals often changes a share by 10 to 60% of itself, and typically moves a centre by 0.1 eV, or by 0.3 for an early metal's d and 0.7 for a metal's p."}, "notes": ["Our DFT code projects the states on free atoms' orbitals, made orthogonal by Löwdin's method, and our own script averages over energy, so counts and shares are approximate.", "A shell's centre is the mean energy of the middle 80% of its filled states, over all its element's atoms, and its marks are the means around their 10% and 90% points. Its count includes its share of the bonds, so a formally empty shell has one too.", "Energies are from the Fermi level, and states are counted down to −12 eV, or −17 for Ta 5d and V 3d. A shell may have gaps between its marks, so its centre is a mean and needn't be a level. Weight in a distant band can pull a mark far out, and the centre too.", "Densities of states are of both spins, and are converged to about 5%, except beside narrow peaks and in dips. Those at the Fermi level are averaged over about 0.1 eV, so beside a steep edge they take in its tail.", "The rest of the states lies in shells that aren't named, such as most elements' outer s, or in no orbital, as between the atoms. Most metals' empty p shells aren't projected on, so their neighbours' counts and shares take in part of that weight.", "These states are calculated without spin–orbit coupling, which would split Ir 5d and Ta 5d."], "structure": {"cell": {"a": 4.752, "b": 2.85, "c": 9.3, "beta": 102.78}, "sites": [["Ta", "1a", 0, 0, 0], ["Ta", "2m", 0.2736, 0, 0.7393], ["V", "1g", 0.5, 0, 0.5], ["Ir", "1e", 0.5, 0.5, 0], ["Ir", "1f", 0, 0.5, 0.5], ["Ir", "2n", 0.2355, 0.5, 0.2527]], "relaxed_in": "r²SCAN", "starting_structure": "a calculated one from the Alexandria database"}, "values": {"filled_shells": {"Ta 5d": {"electrons_per_atom": 3.9, "centre_eV": -3.11, "lower_mark_eV": -5.9, "upper_mark_eV": -0.5}, "V 3d": {"electrons_per_atom": 3.9, "centre_eV": -1.7, "lower_mark_eV": -4.8, "upper_mark_eV": -0.3}, "Ir 5d": {"electrons_per_atom": 7.9, "centre_eV": -3.45, "lower_mark_eV": -5.6, "upper_mark_eV": -1.2}}, "states_at_the_fermi_level_per_eV_per_atom": 0.62, "mean_states_per_eV_per_atom_in_ranges_from_the_fermi_level": {"−1.5 to 0 eV": 0.9, "−0.3 to 0 eV": 0.75, "0 to 0.3 eV": 0.58, "0 to 1.5 eV": 0.64}, "shares_at_the_fermi_level_percent": {"Ta 5d": 39, "Ir 5d": 25, "V 3d": 22, "the rest": 13}, "states_at_the_fermi_level_per_eV_per_atom_of_its_element": {"Ta 5d": 0.64, "V 3d": 1.11, "Ir 5d": 0.31}}, "ground_state": {"method": "r²SCAN", "program": "our DFT code", "energy_above_hull_meV_per_atom": 36, "magnetic_order": "none"}, "notes_on_the_results": {"notes": ["Within 1.5 eV of the Fermi level the density of states, per eV and atom and averaged over about 0.1 eV, is highest (1.18) at −0.55 eV. Within 1.5 eV of the Fermi level it is lowest (0.54) at +0.90 eV."]}, "run_times": {"this_property": ["Our DFT code, r²SCAN single point with density of states (8 atoms, 384 k-points, 2,576-point k-mesh for the density of states): 39 s on 16 vCPUs (AMD EPYC)."]}}